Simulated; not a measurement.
{"defect": "Re in place of Mo", "passivant": "H", "place": "3.1 Å into the monolayer MoS₂ from interface 1, monolayer MoS₂ under amorphous HfO₂", "stack": "amorphous HfO₂ on monolayer MoS₂", "model": "The clean cell has 198 atoms and is 12.7 × 11.0 Å in the plane. It repeats 6 Å of monolayer MoS₂ and 13 Å of amorphous HfO₂, with no vacuum. The periodic stack alternates unstrained monolayer MoS₂ with amorphous HfO₂, whose outermost O atoms are 11 Å apart, across van der Waals gaps. One S atom has a weak bond of 2.9 Å to an exposed Hf. The oxide's faces have 2.9 hydroxyl groups per nm². The oxide was melted and quenched alone, between flat walls, on the learned potential NEP89, and then annealed on the learned potential PET-MAD, while a restraint kept the film from polarising along the normal. This one was chosen from 8 that r²SCAN+rVV10 relaxed, by their energies, gaps, built-in fields and odd coordinations. r²SCAN+rVV10 aged it by keeping whichever of 252 local disturbances lowered it without ordering the glass further, and relaxed its atoms and its period. It is one model of many possible local structures.", "method": "Plane-wave PAW DFT in our DFT code, with waves that fade out about a cutoff of 510 eV and end at 561, the one k-point (¼, ¼, ¼) and 0.01 eV of Gaussian smearing. The meta-GGA r²SCAN and the screened hybrid HSE06 each relaxed all the atoms, at a fixed lattice. In this stack r²SCAN has rVV10 and HSE06 has D3(BJ), and the others have no dispersion. In the model that corrects for periodic images, the sheet has its bulk crystal's permittivities over one layer's spacing, and a further 0.6 Å of vacuum, with smoothed edges, parts it from the insulator on each side. That width was fitted to the far atoms' potentials in 58 charged states of such stacks with glasses, and in five with h-BN. The learned potential PET-MAD, which knows no charge, relaxed 40 starts of the bare defect and 70 with the passivant, and proposed their forms. Rough neutral single points, and then the relaxed states' orbitals, suggested which charges could be stable with the Fermi level between about -0.2 and 2.4 eV on HSE06's scale below. No charge past ±4 was tried, nor past ±2 in a cell that differs from the clean one only by an O atom or an added H. r²SCAN relaxed the likeliest forms, and any that were built by rule, with the charge +3, +2, +1, 0 or −1 when bare and +2, +1, 0, −1, −2, −3 or −4 with the passivant. In each charge that the bare defect or the passivated one held, it also relaxed any new form among the lowest two that another learned potential found from those forms and 32 or more distortions. For the bare and the passivated defect that search had two rounds, whose starts and forms are counted together, repeats included. The second had more and other distortions, and handed up to twice as many forms to r²SCAN. HSE06 relaxed the lowest of them, and further starts. Each charge's lowest state was then solved again with a free spin and a search for lower electronic states. A charge counts only if it stays at the defect, and its periodic images are removed by this study's own solution of Komsa and Pasquarello's model for layered dielectrics. The single points are only of the charges that HSE06 holds. So small a cell can't show a shallow level. A layer's band edges are calculated apart, in the same functional on a k-mesh, and lined up by the potential at its inner atoms. They are the bulk material's, and lack a thin layer's confinement, though a monolayer's are those of the lone sheet. A crystal's have r²SCAN's shift from spin–orbit coupling, which nothing else has, and a glass's lie in the tails of its bands. No energy has vibrations or temperature.", "known_errors": "Against 10 measured activation energies of H₂'s reaction with dangling bonds and of the H's loss, with zero-point terms, HSE06 was 0.35 eV off on average (16% of their size). That missed our marks, but beat predicting no change between like cases. The others' mean misses were: HISS 0.36 eV (17%), r²SCAN 0.39 eV (18%). At the Si and Ge of a channel, its barriers counted from H₂ in the gas were on average 0.33 eV too low (21%), and its energies to free an H atom 0.48 eV too high (18%). Some of the measured barriers count from H₂ dissolved in the oxide, which could move that first error by 0.1 eV (6%) either way. Those are all in Si, SiGe, SiC or SiO₂, and no other material's, passivant's or step's energy was checked. r²SCAN's anharmonic X–H stretches were on average 2.6% from 12 measured ones, some of them on free surfaces. That failed our check, as it did no better between like cases than predicting no change. Against 10 measured levels of dangling bonds at Si and SiC under SiO₂, HSE06 was 0.58 eV off on average (28% of the gap). That failed our check, as it did no better between like cases than predicting no change. On Si its +1/0 levels were on average 0.31 eV too low (28%), and its 0/−1 levels 0.13 eV too high (12%). On SiC those of a C adatom over a second-layer C, which may not be the measured centre, were 2.01 eV too high (62%). Against 46 measured levels of main-group defects in bulk crystals, placed in the middle of such stacks' channels, HSE06 gave a value for 43, and was 0.13 eV off on average (7% of the gap). That missed our marks, but beat predicting no change between like cases. Against 24 measured levels of transition metals placed likewise, HSE06 was 0.18 eV off on average (13% of the gap). That passed our check. Against 9 measured levels in insulators, which are less surely assigned, HSE06 gave a value for 7, and was 0.54 eV off on average (8% of the insulator's calculated gap), mostly too low. That missed our marks, but beat predicting no change between like cases. Against 36 measured valence offsets at insulators, HSE06 was 0.73 eV off on average (36% of their size), mostly too low. That missed our marks, but beat predicting no change between like cases. HSE06's isotropic hyperfine couplings were a median of 22% from 9 measured ones. That missed our marks, but beat predicting no change between like cases. A 4×4 k-mesh moved r²SCAN's formation energies of seven defects by up to 0.03 eV (about 1%) in a stack on Si that is 12 Å wide, and a Si vacancy's by 0.18 eV (about 5%) in one of 11 Å. The search for forms had one round unless the method says two, and it can miss a lower one, above all in a glass. After one round, a harder search put some charge over 0.1 eV lower in r²SCAN in 18 of 70 random defects, by 0.55 eV on average (19% of those formation energies) and up to 1.3. After two, a third round did so in 8 of 50 others, by 0.47 eV on average (23% of those formation energies) and up to 1.0. A state with fewer than two unpaired electrons had our DFT code's light search for lower electronic states, and its standard one lowered none of 180 such states. In 139 defects, VASP's r²SCAN levels on the same structures differed by 0.02 eV on average (0.8% of the first layer's HSE06 gap). In 73 cases drawn at random, a wider search from another seed found a passivated form over 0.1 eV lower in r²SCAN for 21, by up to 3.44 eV (74% of its binding energy). In 69 cases, VASP's r²SCAN binding energy on the same structures differed by 0.03 eV on average (0.5%).", "notes": ["The lone interstitial: In HSE06's charge +1 it brings the new bond O160–H199.", "Bare: HSE06's charge −1 has opposed spins, and is a broken-symmetry state.", "Bare: At a level outside the gap of monolayer MoS₂, one of the two charges would in time give its carrier to those bands. It stays at the defect here, since this thin cell's gap is wider or its own atoms hold it.", "With the passivant: In charge +2 the atoms ended in different forms in HSE06 and r²SCAN, so part of their difference is one of structure.", "With the passivant: In charge +2 it lies 1.5 Å into the monolayer MoS₂ from interface 1, monolayer MoS₂ under amorphous HfO₂.", "With the passivant: In charge +1 it lies 1.5 Å into the monolayer MoS₂ from interface 1, monolayer MoS₂ under amorphous HfO₂.", "With the passivant: HSE06's charge 0 has opposed spins, and is a broken-symmetry state.", "With the passivant: In charge 0 it lies 1.5 Å into the monolayer MoS₂ from interface 1, monolayer MoS₂ under amorphous HfO₂."], "conventions": "Edges, levels and orbitals count from each functional's own valence edge of monolayer MoS₂, where that layer comes nearest to the bare defect, though a lone interstitial inside that layer counts from the edge at its own place. A built-in field makes that edge vary with depth, which moves any energy that changes the charge. A binding energy is what it takes to remove the passivant, and a reaction energy is negative where passivation gives energy off. An energy at an edge or at mid-gap has the Fermi level there in monolayer MoS₂, and each defect in its lowest held charge. Atoms keep their numbers in the clean stack, added ones follow those, and z runs across the layers. Each near atom is at its periodic image nearest the defect, so a bond may cross the cell's edge. An IAO charge is an atom's charge in our DFT code's intrinsic atomic orbitals.", "band_edges_eV": {"HSE06": {"monolayer MoS₂": {"valence": 0.0, "conduction": 2.12}, "amorphous HfO₂": {"valence": -0.82, "conduction": 4.74}}, "HISS": {"monolayer MoS₂": {"valence": 0.0, "conduction": 2.14}, "amorphous HfO₂": {"valence": -1.25, "conduction": 5.11}}, "TASK": {"monolayer MoS₂": {"valence": 0.0, "conduction": 1.76}, "amorphous HfO₂": {"valence": -0.36, "conduction": 4.96}}, "r²SCAN": {"monolayer MoS₂": {"valence": 0.0, "conduction": 1.73}, "amorphous HfO₂": {"valence": -0.41, "conduction": 4.01}}}, "binding_energy_eV": {"against a free H atom": {"with both in charge +1": {"HSE06": 3.25, "HISS": 3.51, "r²SCAN": 2.97}, "with both in charge 0": {"HSE06": 3.01, "r²SCAN": 2.78}, "at the valence edge": {"HSE06": 4.88, "HISS": 5.0, "r²SCAN": 4.44}, "at mid-gap": {"HSE06": 3.82, "HISS": 3.93, "r²SCAN": 3.57}, "at the conduction edge": {"HSE06": 3.01, "HISS": 2.91, "r²SCAN": 2.8}}, "against interstitial H, as found at one place 0.2 Å into the amorphous HfO₂": {"at the valence edge, where HSE06 gives that the charge +1": {"HSE06": -0.03, "r²SCAN": -0.04}, "at mid-gap, where HSE06 gives that the charge +1": {"HSE06": -0.03, "r²SCAN": -0.04}, "at the conduction edge, where HSE06 gives that the charge +1": {"HSE06": 0.22, "r²SCAN": 0.06}}}, "reaction_energy_at_mid-gap_eV": {"exchanging atoms with H₂ molecules": {"HSE06": -1.56, "HISS": -1.66}}, "effect on the gap of monolayer MoS₂": {"bare, it has a deep level in the gap; with the passivant, it has a deep level in the gap": ["HSE06", "HISS", "TASK", "r²SCAN"]}, "lowest_held_charges_as_the_Fermi_level_rises_through_that_gap": {"bare": {"HSE06": ["+1", "0"], "HISS": ["+1", "0", "−1"], "TASK": ["+1", "0"], "r²SCAN": ["+1", "0"]}, "passivated": {"HSE06": ["+2", "+1", "0"], "HISS": ["+2", "+1"], "TASK": ["+2", "+1"], "r²SCAN": ["+2", "+1"]}}, "charge_transition_levels_eV": {"bare": {"+1/0": {"HSE06": 1.73, "HISS": 1.62, "TASK": 1.74, "r²SCAN": 1.56}, "0/−1": {"HSE06": 2.15, "HISS": 2.08, "TASK": 2.14, "r²SCAN": 1.9}}, "passivated": {"+2/+1": {"HSE06": 1.63, "HISS": 1.49, "TASK": 1.61, "r²SCAN": 1.47}, "+1/0": {"HSE06": 1.97, "TASK": 1.95, "r²SCAN": 1.75}}}, "agreement_of_the_functionals": {"spread_of_the_binding_energy_at_mid-gap": "0.36 eV, or 9% of HSE06's binding energy", "all_give_the_reaction_with_the_elements_one_sign": true}, "bare_at_mid-gap_in_HSE06": [{"charge": "+1", "net_spin_moment_mu_B": 0, "atoms": [{"atom": "Re199", "bonds_angstrom": {"S3": 2.37, "S2": 2.37, "S27": 2.372, "S8": 2.372, "S7": 2.373, "S28": 2.374}, "iao_charge": 0.47}], "new_bonds_angstrom": {"S2–Re199": 2.37, "S3–Re199": 2.37, "S7–Re199": 2.37, "S8–Re199": 2.37, "S27–Re199": 2.37, "S28–Re199": 2.37}, "largest_move_of_a_host_atom_angstrom": {"within 5 Å": 0.04, "beyond": 0.15}, "localised_orbitals": [{"eV": 2.21, "spin": "both", "filling": 0.0, "share_on_the_near_atoms": 0.61, "largest_shares": {"Re199": 0.2, "Mo9": 0.06, "Mo20": 0.06, "Mo12": 0.04}}], "included_correction_for_periodic_images_eV": 0.04}], "passivated_in_HSE06": [{"charge": "+2", "net_spin_moment_mu_B": 0, "atoms": [{"atom": "Re199", "bonds_angstrom": {"S2": 2.36, "S8": 2.368, "S28": 2.37, "S27": 2.373, "S7": 2.374, "S3": 2.375}, "iao_charge": 0.47}, {"atom": "H200", "bonds_angstrom": {"O160": 0.965}, "iao_charge": 0.34}], "new_bonds_angstrom": {"S2–Re199": 2.36, "S3–Re199": 2.37, "S7–Re199": 2.37, "S8–Re199": 2.37, "S27–Re199": 2.37, "S28–Re199": 2.37, "O160–H200": 0.96}, "largest_move_of_a_host_atom_angstrom": {"within 5 Å": 0.22, "beyond": 0.18}, "localised_orbitals": [{"eV": 2.09, "spin": "both", "filling": 0.0, "share_on_the_near_atoms": 0.51, "largest_shares": {"Re199": 0.2, "Mo29": 0.05, "Mo45": 0.05, "Mo1": 0.04}}, {"eV": 2.11, "spin": "both", "filling": 0.0, "share_on_the_near_atoms": 0.59, "largest_shares": {"Re199": 0.2, "Mo17": 0.07, "Mo20": 0.07, "Mo9": 0.06}}], "included_correction_for_periodic_images_eV": 0.12, "near_atoms_angstrom": {"S2": [-1.37, 0.12, -0.16], "S7": [1.79, 0.13, -0.11], "Re199": [0.23, -0.78, -1.65], "H200": [-0.54, 0.59, 1.66], "S27": [0.21, -2.59, -0.12], "O160": [-0.16, 0.78, 2.53], "S10": [0.22, 2.9, -0.1], "Mo9": [-1.36, 1.98, -1.65], "Mo20": [1.8, 1.97, -1.64], "S3": [-1.35, 0.13, -3.18], "S8": [1.79, 0.14, -3.18], "Mo17": [3.39, -0.78, -1.63], "Hf69": [0.46, -0.82, 3.74], "S28": [0.24, -2.58, -3.19], "Mo38": [1.81, -3.51, -1.63], "O128": [-3.21, 1.23, 2.68], "Hf75": [-1.68, 1.62, 3.85], "O139": [-1.07, 3.43, 2.98], "O166": [-1.54, -0.2, 4.64]}}, {"charge": "+1", "net_spin_moment_mu_B": 1, "atoms": [{"atom": "Re199", "bonds_angstrom": {"S8": 2.343, "S7": 2.352, "S2": 2.372, "S28": 2.384, "S27": 2.388, "S3": 2.388}, "iao_charge": 0.46}, {"atom": "H200", "bonds_angstrom": {"O160": 0.969}, "iao_charge": 0.34}, {"atom": "Mo1", "bonds_angstrom": {"S31": 2.371, "S15": 2.376, "S16": 2.39, "S2": 2.392, "S30": 2.395, "S3": 2.43}, "iao_charge": 0.41, "iao_charge_in_the_clean_stack": 0.41}], "new_bonds_angstrom": {"S2–Re199": 2.37, "S3–Re199": 2.39, "S7–Re199": 2.35, "S8–Re199": 2.34, "S27–Re199": 2.39, "S28–Re199": 2.38, "O160–H200": 0.97}, "largest_move_of_a_host_atom_angstrom": {"within 5 Å": 0.22, "beyond": 0.15}, "hirshfeld_spins": {"Re199": 0.46, "Mo1": 0.31, "Mo48": 0.08}, "hyperfine_couplings_MHz": [{"atom": "Re199", "isotope": "Re-187", "isotropic": -26.1, "principal_values": [-224.2, -47.8, 193.7]}, {"atom": "Mo1", "isotope": "Mo-95", "isotropic": 11.6, "principal_values": [-8.1, 13.9, 29.1]}, {"atom": "Mo48", "isotope": "Mo-95", "isotropic": 10.5, "principal_values": [6.1, 9.2, 16.3]}, {"atom": "Mo26", "isotope": "Mo-95", "isotropic": -3.2, "principal_values": [-10.5, -1.6, 2.5]}], "localised_orbitals": [{"eV": 1.23, "spin": "up", "filling": 1.0, "share_on_the_near_atoms": 0.48, "largest_shares": {"Re199": 0.25, "Mo1": 0.2, "Mo26": 0.1, "Mo48": 0.05}}], "included_correction_for_periodic_images_eV": 0.01}, {"charge": "0", "net_spin_moment_mu_B": 0, "atoms": [{"atom": "Re199", "bonds_angstrom": {"S8": 2.319, "S7": 2.329, "S2": 2.382, "S3": 2.402, "S28": 2.405, "S27": 2.409, "Mo17": 2.952}, "iao_charge": 0.39}, {"atom": "H200", "bonds_angstrom": {"O160": 0.975}, "iao_charge": 0.34}], "new_bonds_angstrom": {"S2–Re199": 2.38, "S3–Re199": 2.4, "S7–Re199": 2.33, "S8–Re199": 2.32, "Mo17–Re199": 2.95, "S27–Re199": 2.41, "S28–Re199": 2.41, "O160–H200": 0.98}, "largest_move_of_a_host_atom_angstrom": {"within 5 Å": 0.34, "beyond": 0.23}, "hirshfeld_spins": {"Mo26": -0.23, "Mo1": 0.23}, "localised_orbitals": [{"eV": 1.57, "spin": "up", "filling": 1.0, "share_on_the_near_atoms": 0.53, "largest_shares": {"Re199": 0.29, "Mo1": 0.17, "Mo26": 0.08, "Mo48": 0.05}}, {"eV": 1.58, "spin": "down", "filling": 1.0, "share_on_the_near_atoms": 0.53, "largest_shares": {"Re199": 0.29, "Mo26": 0.16, "Mo1": 0.1, "Mo48": 0.06}}], "included_correction_for_periodic_images_eV": -0.08}], "hydrogen's_vibrations_in_r²SCAN": {"charge": "+2", "stretches_with_only_that_bond's_atoms_moving_per_cm": [{"bond": "O160–H200", "length_angstrom": 0.966, "with_H": {"harmonic": 3722, "anharmonic_fundamental": 3536}, "with_D": {"harmonic": 2710, "anharmonic_fundamental": 2610}}], "harmonic_modes_of_its_H_with_all_other_atoms_held_per_cm": [408, 739, 3614], "their_zero_point_energy_eV": {"H": 0.295, "D": 0.209}}, "higher_forms_with_the_passivant": {"charge +2": {"r²SCAN": [{"eV_higher": 3.02, "net_spin_moment_mu_B": 0, "new_bonds_angstrom": {"S2–Re199": 2.42, "S3–Re199": 2.41, "S7–Re199": 2.42, "S8–Re199": 2.42, "Mo9–H200": 1.87, "Mo20–H200": 1.87, "S27–Re199": 2.38, "S28–Re199": 2.38, "Re199–H200": 1.8}}]}, "charge +1": {"HSE06": [{"eV_higher": 0.06, "net_spin_moment_mu_B": 1, "new_bonds_angstrom": {"S2–Re199": 2.35, "S3–Re199": 2.35, "S7–Re199": 2.39, "S8–Re199": 2.39, "S27–Re199": 2.39, "S28–Re199": 2.39, "O160–H200": 0.96}}], "r²SCAN": [{"eV_higher": 0.05, "net_spin_moment_mu_B": 1, "new_bonds_angstrom": {"S2–Re199": 2.36, "S3–Re199": 2.36, "S7–Re199": 2.4, "S8–Re199": 2.4, "S27–Re199": 2.4, "S28–Re199": 2.39, "O160–H200": 0.96}}, {"eV_higher": 2.35, "net_spin_moment_mu_B": 1, "new_bonds_angstrom": {"S2–Re199": 2.43, "S3–Re199": 2.43, "S7–Re199": 2.44, "S8–Re199": 2.43, "Mo9–H200": 1.83, "Mo20–H200": 1.84, "S27–Re199": 2.35, "S28–Re199": 2.35, "Re199–H200": 2.01}}]}, "charge 0": {"r²SCAN": [{"eV_higher": 1.49, "net_spin_moment_mu_B": 0, "new_bonds_angstrom": {"S2–Re199": 2.37, "S3–Re199": 2.38, "S7–Re199": 2.44, "S7–H200": 1.42, "S8–Re199": 2.38, "S27–Re199": 2.39, "S28–Re199": 2.42}}, {"eV_higher": 1.56, "net_spin_moment_mu_B": 0, "new_bonds_angstrom": {"S2–Re199": 2.38, "S3–Re199": 2.33, "S7–H200": 1.34, "S8–Re199": 2.31, "S27–Re199": 2.39, "S28–Re199": 2.33}}, {"eV_higher": 1.75, "net_spin_moment_mu_B": 0, "new_bonds_angstrom": {"S2–H200": 1.33, "S3–Re199": 2.31, "S7–Re199": 2.39, "S8–Re199": 2.32, "S27–Re199": 2.39, "S28–Re199": 2.33}}, {"eV_higher": 1.92, "net_spin_moment_mu_B": 0, "new_bonds_angstrom": {"S2–Re199": 2.36, "S3–Re199": 2.39, "S7–Re199": 2.42, "S8–Re199": 2.38, "S10–Hf77": 3.13, "S10–H200": 1.34, "S27–Re199": 2.37, "S28–Re199": 2.37}, "broken_bonds_angstrom": {"Mo9–S10": 3.23}}]}}, "charges_tried_and_not_held_with_the_passivant": {"HISS": {"0": "the charge or a change of bonds went elsewhere in the stack"}}, "run_times": ["r²SCAN relaxation in our DFT code, 30 runs (198 to 199 atoms): 98 to 726 s each on 16 vCPUs (AMD EPYC, Intel Xeon).", "search of the defect's forms with the learned potential PET-MAD, 6 runs (198 to 199 atoms): 80 to 517 s each on 16 vCPUs (AMD EPYC).", "r²SCAN single point with a search for lower states in our DFT code, 6 runs (198 to 199 atoms): 271 to 566 s each on 16 vCPUs (AMD EPYC).", "r²SCAN rough single points on the proposed forms in our DFT code, 11 runs (198 to 199 atoms): 40 to 225 s each on 16 vCPUs (AMD EPYC, AMD EPYC 9755, Intel Xeon 6975P-C).", "relaxations with a learned potential, and not DFT, 18 runs (198 to 199 atoms): 5 to 19 s each on one shared H100.", "r²SCAN relaxation in our DFT code, 51 runs (198 to 199 atoms): 14 to 75 s each on one H100.", "r²SCAN single point with a search for lower states in our DFT code, 4 runs (198 to 199 atoms): 28 to 35 s each on one H100.", "HSE06 relaxation in our DFT code, 4 runs (198 atoms): 394 to 1,686 s each on 16 vCPUs (AMD EPYC).", "HSE06 single point with a search for lower states in our DFT code, 4 runs (198 to 199 atoms): 53 to 76 s each on one H200.", "HSE06 relaxation in our DFT code, 7 runs (198 to 199 atoms): 27 to 53 s each on one H100.", "HSE06 single point with a search for lower states in our DFT code, 5 runs (198 to 199 atoms): 57 to 270 s each on one H100.", "HISS single point with a search for lower states in our DFT code, 2 runs (198 atoms): 87 to 209 s each on one H200.", "HISS single point with a search for lower states in our DFT code, 5 runs (198 to 199 atoms): 89 to 163 s each on one H100.", "TASK single point with a search for lower states in our DFT code, 3 runs (198 atoms): 335 to 833 s each on 16 vCPUs (AMD EPYC).", "TASK single point with a search for lower states in our DFT code, 4 runs (198 to 199 atoms): 22 to 41 s each on one H100.", "r²SCAN displacements of hydrogen in our DFT code (199 atoms): 680 s on 16 vCPUs (Intel Xeon 6975P-C).", "HSE06 relaxation in our DFT code, 4 runs (199 atoms): 17 to 53 s each on one H200."]}